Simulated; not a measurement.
{"formula": "Ti3Pd4As4", "space_group": "I-42m", "property": "effective masses", "method": {"name": "r²SCAN without spin–orbit coupling or phonons, as the bare bands' conductivity masses, averaged over each edge's carriers at 300 K", "program": "The DFT code and BoltzTraP2 26.3.1", "known_error": "In our tests against HSE06 with spin–orbit coupling, r²SCAN's mean masses were 8% off for the electrons of 12 semiconductors and 13% off for the holes of nine, which were mostly too light."}, "notes": ["A carrier's mass is the harmonic mean over directions.", "The distance to the next band is the least at one k-point, among the states within 0.1 eV of the edge.", "A density-of-states mass gives the effective density of states at 300 K, and can lie under the conductivity mass where a band isn't parabolic.", "Coordinates of k are in the reciprocal axes of the conventional cell."], "caution": "The crystal's structure or ground state is in some doubt; see the notes after the results.", "values": {"electron_mass_mₑ": 1.0, "electron_masses_by_direction_mₑ": {"in the ab plane": 1.1, "along c": 0.86}, "electron_density_of_states_mass_mₑ": 0.91, "effective_density_of_conduction_states_at_300_K_per_cm3": 2.2e+19, "conduction_bottom_at": "zone-boundary point k = (0, 0, 1)", "distance_to_the_next_conduction_band_eV": 0.04, "hole_mass_mₑ": 0.96, "hole_masses_by_direction_mₑ": {"in the ab plane": 0.96, "along c": 0.97}, "hole_density_of_states_mass_mₑ": 2.5, "effective_density_of_valence_states_at_300_K_per_cm3": 9.7e+19, "valence_top_at": "Γ", "distance_to_the_next_valence_band_eV": 0.0}, "structure": {"cell": {"a": 5.939, "c": 11.548}, "sites": [["Ti", "2a", 0, 0, 0], ["Ti", "4d", 0, 0.5, 0.25], ["Pd", "8i", 0.2437, 0.2437, 0.1282], ["As", "4c", 0, 0.5, 0], ["As", "4e", 0, 0, 0.256]], "relaxed_in": "r²SCAN", "starting_structure": "a calculated one from the Open Quantum Materials Database"}, "ground_state": {"method": "r²SCAN", "program": "dft", "energy_above_hull_meV_per_atom": 80, "magnetic_order": "none"}, "notes_on_the_results": {"notes": ["The remaining notes are on the crystal's structure and ground state.", "Another structure of this formula, one from OQMD in space group Pm, lies 78 meV per atom below the crystal.", "At its size, the gap in r²SCAN is typically 20 to 40% too narrow, by our tests, and can be under half the real one."]}, "run_times": {"this_property": ["r²SCAN single point with band energies (11 atoms, 147 k-points, bands at 30 k-points): 20 s on 4 vCPUs (AMD EPYC).", "r²SCAN single point with band energies, 5 runs (11 atoms, 147 k-points): from 11 s (bands at 182 k-points) to 35 s (bands at 320 k-points) on 16 vCPUs (AMD EPYC), summing to 2.1 min.", "BoltzTraP2, band interpolation and Boltzmann transport (11 atoms, 10 bands, 682 irreducible k-points): 23 s on 4 vCPUs (Intel Xeon).", "Together these used 36 vCPU-minutes."]}}